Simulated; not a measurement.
{"formula": "Na2InF5", "space_group": "Cmcm", "property": "spin–orbit splittings at the band edges", "method": {"name": "r²SCAN with spin–orbit coupling", "program": "dft", "known_error": "In our tests on 11 semiconductors with no atom heavier than tellurium, r²SCAN's split-off energies were typically 5% under the measured ones (in Carrier and Wei, arXiv:cond-mat/0403409), while its gaps are usually too narrow, and its spin splittings have had only one test against measurement (Sakano et al., arXiv:1205.3005)."}, "notes": ["The bands, and so the gap, were made self-consistent with spin–orbit coupling, with no atom moved.", "The crystal has an inversion, which with time reversal keeps every level twofold, so no band's spins are split.", "Coordinates of k are in the reciprocal axes of the conventional cell.", "The remaining notes are on the crystal's structure and ground state.", "The gap of a halide in r²SCAN is typically 25 to 35% too narrow, by our tests."], "structure": {"cell": {"a": 4.175, "b": 11.259, "c": 10.963}, "sites": [["Na", "8f", 0, 0.1404, 0.0621], ["In", "4c", 0, 0.8248, 0.25], ["F", "4c", 0, 0.284, 0.25], ["F", "8f", 0, 0.0466, 0.62], ["F", "8f", 0, 0.2903, 0.6009]], "relaxed_in": "r²SCAN", "starting_structure": "a calculated one from the Open Quantum Materials Database"}, "values": {"r²SCAN_gap_without_the_coupling_eV": 5.63, "r²SCAN_gap_with_the_coupling_eV": 5.63, "valence_top_at": "zone-boundary point k = (0.5, 0.5, 0)", "conduction_bottom_at": "Γ", "valence_spin_splitting_meV": 0, "valence_spin_splitting_coefficient_α_eV_Å": 0, "conduction_spin_splitting_meV": 0, "conduction_spin_splitting_coefficient_α_eV_Å": 0}, "ground_state": {"method": "r²SCAN", "program": "dft", "energy_above_hull_meV_per_atom": 27, "magnetic_order": "none"}, "notes_on_the_results": {"notes": ["Without the coupling, neither edge is a threefold level that lies clear of the other bands, so no split-off energy is given."]}, "run_times": {"this_property": ["r²SCAN+SOC single point with band energies (16 atoms, 48 k-points, with a search for the band edges over many further k-points): 40 s on 16 vCPUs (Intel Xeon)."]}}